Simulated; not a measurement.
{"material": "amorphous SiO₂/largely crystalline HfO₂ with an oxide layer of 50% Ca and 50% La", "family": "dipole layers between amorphous silica and largely crystalline hafnia", "design": {"dopant": "Ca", "codopant": "La", "share": 50}, "added_cations_1e14_per_cm2": {"Ca": 3.63, "La": 3.63}, "method": "Learned potentials made this structure. NEP89 quenched the two films, and PET-MAD relaxed them, and then, with every mass set to 25 u, melted the middle of the stack at 5000 K, held it at 3200 K for 4.5 ps, cooled it to 1400 K in 9 ps and then to 100 K, and relaxed it. r²SCAN at 500 eV (PAW, Γ point, dipole correction) then relaxed it for up to 12 steps, towards 0.12 eV/Å. Atoms tagged 0 stayed where the potentials put them, and those tagged 2 moved as one body. The undoped stacks' and crystalline oxides' values were calculated beforehand in the DFT code, with the same PAW files. A threshold shift is the vacuum step of a blank, which is the same stack with a layer of HfO₂, less this stack's.", "check_against_measurements": "This method missed its check: for six elements, differences between mean shifts were 0.32 V off, where 0.25 was allowed and predicting no change gives 0.44. That supports a large change's direction, and not its size. The other quantities are unchecked. No measured shift was compared for Ca.", "limits": "There is no silicon channel, gate metal or fixed charge, and the layer was put at the interface by hand. The potentials have no explicit long-range electrostatics. PET-MAD's energies favour large dipoles more than r²SCAN's do, so it probably exaggerates differences between layers. The slab's free faces can set its gap. The melt's height is fixed by an assumed volume for each oxide, which the added thickness mostly repeats.", "note": "This is one small glass. Its step scatters from glass to glass by 0.6 to 1.2 V, depending on the layer, so only the mean of many is a prediction. A state's shares are as the DFT code divides it among the atoms, and another division would give other shares.", "zero_of_the_shifts": "The blank only adds HfO₂ to HfO₂, which should shift nothing, yet its vacuum step lies 0.26 ± 0.05 V from that of the stack with no layer, for an unknown cause. So the zero of these shifts is unsure by about that much, and those from the blank were mostly more negative than the measured ones.", "threshold_shift_of_all_cells_V": {"mean": -0.722, "standard_error": 0.076, "cells": 127, "mean_from_the_stack_with_no_layer": -0.454}, "r2SCAN": {"vacuum_step_hafnia_less_silica_eV": -1.463, "slab_gap_eV": 4.17, "highest_filled_state_shares": {"O": 0.94, "Si": 0.03, "Hf": 0.0, "Ca": 0.02, "La": 0.0}, "lowest_empty_state_shares": {"O": 0.4, "Si": 0.0, "Hf": 0.59, "Ca": 0.0, "La": 0.01}, "threshold_shift_V": -0.177, "largest_force_left_eV_per_angstrom": 1.267, "dopants": {"Ca": {"effective_coordination_number": 4.31, "oxygen_bond_angstrom": 2.315, "share_of_its_oxygens_on_Si": 0.6, "share_of_its_oxygens_on_Hf": 0.53}, "La": {"effective_coordination_number": 6.09, "oxygen_bond_angstrom": 2.474, "share_of_its_oxygens_on_Si": 0.83, "share_of_its_oxygens_on_Hf": 0.33}}, "Si_O_Si_bridges": 37, "oxygens_on_one_Si": 22, "O_O_bonds": 0}, "HSE06_on_that_structure": {"vacuum_step_hafnia_less_silica_eV": -1.562, "slab_gap_eV": 5.239}, "structure_from_the_learned_potentials": {"cell_angstrom": [10.5, 10.5, 29.0], "elements": "O O Si O Si O Si O O O O Si O Si O O Si O O O O O O Si O O O O Si O O O Si Si Si O O Si O O Si O Si O O Si Si O O Si O Si Si O Si Si O O O O O O O O O O O Si O O Si Si O O Hf Hf O O O Hf Hf O O O O Hf Hf O Hf O Hf Hf O O O O O O O Hf Hf O O O O O O O O O Hf Hf O O O Hf Hf O O Hf O Hf O O O O Hf O Hf Hf O Hf Hf O O O O O Hf O Hf O O O Ca Ca O O O Ca O La La O O Ca O La O La O O", "tags": "000011001110110101010000001100001000010110110011101011110100011001001010111221221112122122212111212211112111122112121222212221112221122212121221111111111111111111", "positions_angstrom": [[2.664, 7.051, 7.509], [5.564, 3.476, 7.981], [6.219, 0.589, 7.01], [2.446, 10.055, 8.92], [3.95, 3.658, 11.863], [7.479, 9.983, 10.61], [6.163, 3.412, 6.48], [1.375, 8.033, 5.476], [3.824, 8.705, 13.914], [5.039, 9.062, 10.908], [6.558, 8.538, 14.217], [8.824, 4.387, 7.298], [5.384, 6.854, 12.276], [1.579, 1.299, 15.97], [7.292, 1.156, 8.123], [0.579, 5.289, 13.924], [5.41, 6.345, 5.987], [4.031, 6.993, 9.923], [6.736, 7.254, 5.677], [5.619, 0.082, 12.899], [0.376, 8.959, 7.728], [8.032, 5.595, 7.978], [9.531, 3.603, 8.538], [0.558, 3.048, 8.56], [3.46, 4.846, 8.559], [6.916, 9.828, 6.276], [5.008, 4.196, 12.997], [5.965, 1.243, 10.492], [0.179, 8.973, 6.129], [4.008, 6.889, 5.292], [3.392, 2.081, 8.581], [5.607, 4.732, 5.663], [0.617, 6.891, 14.187], [7.649, 8.38, 6.468], [3.836, 6.4, 8.436], [9.908, 4.815, 6.158], [5.872, 1.86, 6.014], [10.297, 1.38, 10.704], [5.21, 6.528, 7.585], [1.357, 8.232, 10.231], [3.518, 5.346, 16.681], [7.77, 8.082, 8.078], [5.374, 7.413, 10.78], [9.31, 6.68, 10.024], [9.162, 8.438, 5.83], [3.307, 0.58, 7.958], [8.041, 6.817, 9.088], [0.112, 10.475, 9.967], [4.653, 4.979, 17.854], [0.934, 4.253, 6.052], [4.601, 3.586, 10.398], [4.21, 3.451, 8.844], [7.45, 0.95, 9.759], [1.9, 1.848, 17.438], [0.991, 9.359, 9.169], [6.012, 10.312, 11.318], [0.987, 2.714, 5.43], [6.693, 6.906, 10.039], [1.383, 4.032, 7.581], [1.86, 5.415, 5.419], [4.829, 0.07, 7.706], [0.767, 2.667, 10.126], [8.745, 1.741, 10.31], [2.594, 0.757, 6.503], [7.766, 3.491, 6.498], [0.155, 1.324, 12.247], [0.278, 0.039, 5.623], [2.464, 6.873, 5.889], [2.63, 1.879, 14.904], [0.528, 1.597, 7.812], [5.282, 9.482, 14.145], [1.073, 1.298, 6.282], [7.529, 3.402, 19.997], [7.438, 2.212, 17.8], [8.904, 5.013, 19.552], [2.394, 8.677, 23.287], [0.923, 8.68, 21.893], [2.264, 5.441, 17.701], [8.894, 8.688, 21.686], [2.396, 1.675, 23.286], [8.839, 8.889, 19.492], [10.123, 0.141, 20.058], [4.667, 6.918, 19.8], [1.248, 10.428, 23.707], [7.573, 10.48, 19.486], [2.395, 5.173, 23.284], [10.312, 3.426, 22.171], [2.348, 0.256, 19.512], [7.648, 5.178, 23.271], [3.693, 6.926, 23.657], [5.058, 6.927, 22.181], [3.855, 1.609, 19.55], [3.692, 10.426, 23.662], [10.124, 3.281, 20.053], [9.791, 6.93, 20.022], [4.671, 8.76, 17.748], [8.895, 1.677, 21.689], [4.876, 10.294, 15.503], [0.926, 5.176, 21.888], [5.056, 10.427, 22.184], [3.248, 5.117, 19.624], [6.695, 6.388, 16.007], [4.802, 10.342, 20.035], [2.376, 3.195, 19.656], [3.64, 8.681, 21.701], [7.133, 5.423, 18.596], [1.477, 7.453, 12.876], [4.848, 3.517, 20.078], [10.063, 8.51, 17.965], [6.17, 8.678, 21.888], [5.059, 3.426, 22.18], [0.939, 1.727, 19.189], [9.822, 1.68, 17.995], [6.172, 1.675, 21.894], [7.228, 2.769, 15.1], [10.313, 6.928, 22.17], [3.521, 8.706, 19.512], [8.945, 6.93, 23.639], [6.502, 10.425, 23.706], [7.647, 8.679, 23.272], [8.898, 5.179, 21.686], [3.138, 8.755, 16.186], [1.248, 3.427, 23.708], [8.943, 10.43, 23.649], [3.644, 1.674, 21.7], [8.172, 0.05, 16.107], [0.74, 6.894, 18.361], [2.242, 8.369, 17.948], [7.65, 1.676, 23.277], [10.31, 10.43, 22.174], [3.692, 3.423, 23.656], [5.975, 6.933, 17.749], [8.524, 1.674, 19.583], [6.172, 5.178, 21.886], [6.503, 3.431, 23.702], [1.25, 6.925, 23.702], [2.049, 6.736, 19.923], [8.943, 3.429, 23.642], [8.647, 1.881, 16.165], [3.644, 5.173, 21.7], [6.154, 3.573, 18.516], [0.926, 1.678, 21.892], [6.504, 6.929, 23.7], [10.052, 5.326, 18.012], [0.73, 6.296, 10.987], [2.464, 9.244, 11.947], [7.323, 8.162, 18.409], [3.565, 4.413, 15.401], [9.619, 7.519, 14.332], [9.965, 9.228, 15.855], [3.406, 2.254, 12.448], [4.978, 2.397, 14.6], [1.284, 3.005, 13.365], [0.098, 1.775, 15.374], [1.502, 7.427, 15.486], [6.282, 10.425, 17.566], [4.024, 6.826, 16.178], [7.465, 6.558, 14.024], [1.662, 10.159, 15.888], [3.626, 6.164, 13.635], [2.662, 4.712, 11.939], [4.915, 1.97, 17.924]]}, "structure_after_r2SCAN": {"cell_angstrom": [10.5, 10.5, 29.0], "elements": "O O Si O Si O Si O O O O Si O Si O O Si O O O O O O Si O O O O Si O O O Si Si Si O O Si O O Si O Si O O Si Si O O Si O Si Si O Si Si O O O O O O O O O O O Si O O Si Si O O Hf Hf O O O Hf Hf O O O O Hf Hf O Hf O Hf Hf O O O O O O O Hf Hf O O O O O O O O O Hf Hf O O O Hf Hf O O Hf O Hf O O O O Hf O Hf Hf O Hf Hf O O O O O Hf O Hf O O O Ca Ca O O O Ca O La La O O Ca O La O La O O", "tags": "000011001110110101010000001100001000010110110011101011110100011001001010111221221112122122212111212211112111122112121222212221112221122212121221111111111111111111", "positions_angstrom": [[2.664, 7.051, 7.509], [5.564, 3.476, 7.981], [6.219, 0.589, 7.01], [2.446, 10.055, 8.92], [3.776, 3.858, 11.785], [7.585, 10.034, 10.593], [6.163, 3.412, 6.48], [1.375, 8.033, 5.476], [3.274, 8.921, 13.793], [5.206, 9.037, 10.397], [5.731, 8.258, 14.647], [8.824, 4.387, 7.298], [5.331, 7.129, 12.223], [0.873, 1.268, 15.501], [7.292, 1.156, 8.123], [-0.096, 5.254, 13.637], [5.41, 6.345, 5.987], [3.979, 6.928, 9.936], [6.736, 7.254, 5.677], [5.571, -0.33, 12.689], [0.376, 8.959, 7.728], [8.032, 5.595, 7.978], [9.531, 3.603, 8.538], [0.558, 3.048, 8.56], [3.46, 4.846, 8.559], [6.916, 9.828, 6.276], [4.768, 4.526, 12.894], [5.962, 1.213, 10.455], [0.179, 8.973, 6.129], [4.008, 6.889, 5.292], [3.392, 2.081, 8.581], [5.607, 4.732, 5.663], [-0.2, 6.804, 14.042], [7.649, 8.38, 6.468], [3.836, 6.4, 8.436], [9.908, 4.815, 6.158], [5.872, 1.86, 6.014], [10.249, 1.372, 10.624], [5.21, 6.528, 7.585], [1.269, 8.386, 10.412], [2.476, 5.336, 16.181], [7.77, 8.082, 8.078], [5.357, 7.445, 10.654], [9.276, 6.749, 9.975], [9.162, 8.438, 5.83], [3.307, 0.58, 7.958], [7.994, 6.808, 9.071], [0.011, 10.509, 9.828], [3.554, 5.065, 17.419], [0.934, 4.253, 6.052], [4.558, 3.602, 10.408], [4.21, 3.451, 8.844], [7.457, 0.982, 9.752], [1.201, 1.481, 17.073], [0.997, 9.376, 9.178], [6.012, 10.202, 11.137], [0.987, 2.714, 5.43], [6.646, 6.768, 9.998], [1.383, 4.032, 7.581], [1.86, 5.415, 5.419], [4.829, 0.07, 7.706], [0.748, 2.66, 10.137], [8.715, 1.835, 10.316], [2.594, 0.757, 6.503], [7.766, 3.491, 6.498], [0.139, 1.145, 12.152], [0.278, 0.039, 5.623], [2.464, 6.873, 5.889], [2.09, 1.811, 14.628], [0.528, 1.597, 7.812], [4.872, 9.46, 14.036], [1.073, 1.298, 6.282], [6.563, 3.54, 19.456], [6.654, 2.595, 17.153], [7.926, 5.181, 18.99], [1.446, 8.798, 22.698], [-0.024, 8.801, 21.304], [1.166, 5.366, 17.114], [7.946, 8.809, 21.097], [1.448, 1.796, 22.697], [7.865, 8.997, 18.902], [9.182, 0.236, 19.489], [3.692, 7.084, 19.182], [0.3, 10.549, 23.118], [6.693, 10.661, 18.867], [1.447, 5.294, 22.695], [9.364, 3.547, 21.582], [1.442, 0.303, 19.234], [6.7, 5.299, 22.682], [2.745, 7.046, 23.068], [4.11, 7.048, 21.592], [2.951, 1.755, 18.864], [2.744, 10.547, 23.073], [9.177, 3.417, 19.477], [8.803, 7.062, 19.43], [3.623, 8.966, 17.119], [7.947, 1.798, 21.1], [4.604, 10.774, 14.979], [-0.021, 5.296, 21.299], [4.108, 10.548, 21.594], [2.198, 5.206, 19.064], [5.474, 5.756, 15.783], [3.917, 10.507, 19.399], [1.424, 3.251, 19.066], [2.692, 8.802, 21.112], [6.089, 5.708, 18.321], [0.914, 7.53, 13.067], [3.914, 3.557, 19.491], [9.025, 8.66, 17.355], [5.222, 8.799, 21.298], [4.111, 3.547, 21.591], [0.036, 1.724, 18.75], [9.017, 1.821, 17.464], [5.224, 1.796, 21.305], [6.923, 3.454, 14.5], [9.365, 7.048, 21.58], [2.548, 8.954, 18.998], [7.997, 7.051, 23.05], [5.554, 10.546, 23.116], [6.699, 8.799, 22.683], [7.95, 5.3, 21.097], [2.037, 8.728, 15.796], [0.3, 3.548, 23.118], [7.995, 10.551, 23.06], [2.696, 1.795, 21.111], [7.392, 0.479, 15.41], [-0.266, 6.996, 17.626], [1.177, 8.646, 17.54], [6.702, 1.797, 22.688], [9.362, 10.551, 21.585], [2.744, 3.544, 23.067], [4.926, 7.07, 17.249], [7.607, 1.872, 18.975], [5.224, 5.299, 21.297], [5.555, 3.552, 23.113], [0.302, 7.045, 23.113], [1.001, 6.769, 19.252], [7.995, 3.55, 23.053], [8.04, 2.245, 15.624], [2.696, 5.294, 21.111], [5.254, 3.823, 17.951], [-0.022, 1.799, 21.303], [5.556, 7.05, 23.111], [8.912, 5.511, 17.335], [0.587, 6.401, 10.972], [1.325, 9.679, 12.404], [6.314, 8.335, 17.768], [2.671, 4.473, 14.86], [8.762, 7.351, 13.911], [8.759, 9.26, 15.218], [3.249, 2.488, 12.453], [4.513, 2.519, 14.547], [0.982, 3.228, 13.174], [-0.461, 2.044, 14.978], [0.238, 7.356, 15.582], [5.476, 10.486, 16.995], [2.925, 6.865, 15.75], [6.774, 5.922, 14.005], [0.697, 10.159, 15.102], [3.361, 6.482, 13.279], [2.443, 4.855, 11.732], [4.091, 2.184, 17.268]]}, "run_times": ["melt and quench of 2 cells with the learned potential PET-MAD, 64 runs (162 atoms): 2,109 to 5,651 s each on 4 vCPUs (AMD EPYC, Intel Xeon).", "r²SCAN relaxation, 128 runs (162 atoms): 99 to 1,797 s each on 16 vCPUs (AMD EPYC, Intel Xeon).", "HSE06 single point, 4 runs (162 atoms): 420 to 709 s each on 16 vCPUs (AMD EPYC)."]}